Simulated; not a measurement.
{"formula": "LiClO4·3H2O", "space_group": "P6_3mc", "property": "band gap under pressure", "method": {"name": "r²SCAN+rVV10, from cells of slightly less and more volume with the shape and atoms relaxed, at 0 K", "program": "dft", "known_error": "In our tests of r²SCAN on nine mostly stiff crystals without moments, the gap's dE/d ln V was on average 1.0 eV from the measured one and its dE/dP 7 meV per GPa, though a soft crystal's error per GPa can be many times that."}, "notes": ["Its molecules, chains or layers are only weakly bound to one another, so the modulus, and any slope per GPa, is rough.", "The remaining notes are on the crystal's structure and ground state.", "The gap in r²SCAN+rVV10 is typically 20 to 30% too narrow, by our tests."], "caution": "Some of these results are doubtful; see the notes after them.", "values": {"gap_slope_with_pressure_meV_per_GPa": null, "gap_slope_with_log_volume_eV": null, "least_direct_gap_slope_with_log_volume_eV": null, "hydrostatic_bulk_modulus_GPa": 25.4}, "structure": {"cell": {"a": 7.566, "c": 5.254}, "sites": [["Li", "2a", 0, 0, 0], ["H", "12d", 0.0653, 0.3345, 0.2561], ["Cl", "2b", "1/3", "2/3", 0.7268], ["O", "2b", "1/3", "2/3", 0.4525], ["O", "6c", 0.1227, 0.8773, 0.2499], ["O", "6c", 0.4375, 0.5625, 0.8218]], "relaxed_in": "r²SCAN+rVV10", "starting_structure": "a measured one from the Crystallography Open Database"}, "ground_state": {"method": "r²SCAN+rVV10", "program": "dft", "energy_above_hull_meV_per_atom": 10, "band_gap_eV": 6.35, "magnetic_order": "none"}, "notes_on_the_results": {"notes": ["With 2% less and more volume (steps of 0.02 in ln V), and the shape and atoms relaxed, the pressure changes by +0.54 and −0.48 GPa, which is a bulk modulus of 25.4 GPa. Each 1% of volume changes a by 0.22% and c by 0.56%.", "The r²SCAN+rVV10 gap changes by +14 meV when squeezed and by −45 meV when stretched. Those make no single slope. The squeezed side alone gives a dE/d ln V of −0.68 eV and the stretched side −2.26, and neither counts as a result.", "The least direct gap changes by +14 meV when squeezed and by −71 meV when stretched. Those make no single slope. The squeezed side alone gives a dE/d ln V of −0.70 eV and the stretched side −3.57, and neither counts as a result.", "The remaining notes are on the crystal's structure and ground state.", "Its volume ends 7% smaller than in the measured structure from which it began. The calculation leaves out thermal and zero-point expansion."]}, "run_times": {"this_property": ["r²SCAN+rVV10 relaxation in a fixed cell, 5 runs (30 atoms, 175 k-points): from 9 s (1 step) to 21 s (6 steps) on 16 vCPUs (AMD EPYC), summing to 74 s.", "r²SCAN+rVV10 single point with band energies, 3 runs (30 atoms, 45 k-points, bands at 26 k-points): 8 to 11 s each on 16 vCPUs (AMD EPYC), summing to 28 s.", "Together these used 27 vCPU-minutes."]}}